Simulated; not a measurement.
{"formula": "Nb2VS6", "space_group": "C2/m", "property": "orbital make-up of the electronic states", "method": {"name": "r²SCAN+rVV10, with Löwdin's projections of the states", "program": "our DFT code", "known_error": "In our tests on 61 crystals, our DFT code and VASP agreed within 0.05 eV on a centre and 1 point on a share nine times in ten, but another choice of orbitals often changes a share by 10 to 60% of itself, and typically moves a centre by 0.1 eV, or by 0.3 for an early metal's d and 0.7 for a metal's p."}, "notes": ["Our DFT code projects the states on free atoms' orbitals, made orthogonal by Löwdin's method, and our own script averages over energy, so counts and shares are approximate.", "A shell's centre is the mean energy of the middle 80% of its filled states, over all its element's atoms, and its marks are the means around their 10% and 90% points. Its count includes its share of the bonds, so a formally empty shell has one too.", "Energies are from the Fermi level, and states are counted down to −17 eV. A shell may have gaps between its marks, so its centre is a mean and needn't be a level. Weight in a distant band can pull a mark far out, and the centre too.", "Densities of states are of both spins, and are converged to about 5%, except beside narrow peaks and in dips. Those at the Fermi level are averaged over about 0.1 eV, so beside a steep edge they take in its tail.", "The rest of the states lies in shells that aren't named, such as most elements' outer s, or in no orbital, as between the atoms. Most metals' empty p shells aren't projected on, so their neighbours' counts and shares take in part of that weight.", "The remaining notes are on the crystal's structure and ground state.", "Without a U, r²SCAN+rVV10 can turn an insulating sulfide or selenide with moments into a metal, as r²SCAN did GaV₄S₈ in our tests, though most such metals had no gap in HSE06 either.", "r²SCAN+rVV10 can give a metal moments that are too large, or that the real one lacks, and can choose the wrong order."], "caution": "The crystal's structure or ground state is in some doubt; see the notes after the results.", "structure": {"cell": {"a": 15.569, "b": 3.387, "c": 7.136, "beta": 107.96}, "sites": [["Nb", "4i", 0.348, 0, 0.6816], ["V", "2a", 0, 0, 0], ["S", "4i", 0.1629, 0, 0.0793], ["S", "4i", 0.1706, 0, 0.5792], ["S", "4i", 0.505, 0, 0.7571]], "relaxed_in": "r²SCAN+rVV10", "starting_structure": "a calculated one from the Alexandria database"}, "values": {"filled_shells": {"Nb 4d": {"electrons_per_atom": 3.9, "centre_eV": null, "lower_mark_eV": null, "upper_mark_eV": -1.3}, "V 3d": {"electrons_per_atom": 3.8, "centre_eV": -2.12, "lower_mark_eV": -5.7, "upper_mark_eV": -0.3}, "S 3p": {"electrons_per_atom": 4.4, "centre_eV": -3.37, "lower_mark_eV": -5.2, "upper_mark_eV": -1.5}}, "states_at_the_fermi_level_per_eV_per_atom": 0.37, "mean_states_per_eV_per_atom_in_ranges_from_the_fermi_level": {"−1.5 to 0 eV": 0.36, "−0.3 to 0 eV": 0.27, "0 to 0.3 eV": 0.26, "0 to 1.5 eV": 0.49}, "shares_at_the_fermi_level_percent": {"V 3d": 49, "Nb 4d": 26, "S 3p": 23, "the rest": 3}, "states_at_the_fermi_level_per_eV_per_atom_of_its_element": {"Nb 4d": 0.43, "V 3d": 1.63, "S 3p": 0.13}}, "ground_state": {"method": "r²SCAN+rVV10", "program": "our DFT code", "energy_above_hull_meV_per_atom": 52, "magnetic_order": "antiferromagnetic"}, "notes_on_the_results": {"notes": ["Part of Nb 4d lies far down, among the s bands, which pull its lower mark down to −10.1 eV, and can pull its centre too, which comes out at −4.12 eV, so neither is given as a value.", "Within 1.5 eV of the Fermi level the density of states, per eV and atom and averaged over about 0.1 eV, is highest (0.79) at the upper end of that range. Within 1.5 eV of the Fermi level it is lowest (0.13) at −0.85 eV.", "The remaining notes are on the crystal's structure and ground state.", "In its magnetic order, a distortion shifts atoms by up to 0.02 Å, which is averaged out in the structure that is given."]}, "run_times": {"this_property": ["Our DFT code, r²SCAN+rVV10 single point with density of states (18 atoms, 180 k-points, 990-point k-mesh for the density of states, spin-polarised): 11 min on 16 vCPUs (AMD EPYC)."]}}